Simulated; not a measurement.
{"material": "amorphous Ti₆₁Ta₂₈Nb₆Ba₅ oxide", "family": "optical oxide films and glasses", "design": {"base": "Ti", "second": "Ta", "second_percent": 28, "third": "Ba", "third_percent": 5, "fourth": "Nb", "fourth_percent": 6}, "nominal_atomic_percent": {"Ba": 1.6, "Nb": 1.92, "O": 67.95, "Ta": 8.97, "Ti": 19.55}, "method": "One cell of this glass, which learned potentials quenched from the melt and DFT then relaxed. One cell's values scatter about the glass's. Springs kept the hot anions from pairing. So fast a quench leaves more disorder than a real glass has, and the composition may really crystallise or unmix. VASP then calculated the cells in r²SCAN+rVV10 at one k-point, without spin. A cell counts as relaxed if no force is over 0.15 eV/Å. A learned potential proposes how the ions follow a strain or a field, and directions in which it slides are pinned. That can leave one cell's modulus a fifth too high. The moduli are Voigt's averages, an upper bound. Neighbours are counted within 1.32 times the cation's usual distance to its three nearest anions, and their means are over the cations. The mean bond length averages each kind of bond's median. The formation energy is from the elements' crystals and molecules, whose runs had their own cutoff and k-meshes, with no correction. The electrons' responses are plain r²SCAN's. The spectrum is of independent electrons on a finer mesh, with the empty bands raised by HSE06's shift. Tauc's line is fitted where α is 30,000 to 200,000 per cm, and no gap is given where it ends well below the cells' lowest transitions. The index is at 633 nm, from ε∞ in a finite field, with that spectrum's dispersion.", "check_against_measurements": {"summary": "Against measurements on dense films and bulk glasses of oxides and oxynitrides, this method's mean error, and its root-mean-square error in a change, were: density 1% low and 5% (45 cases); Young's modulus 18% low and 21% (29 cases); index 1% high and 3% (34 cases); dielectric constant κ 3% low and 37% (76 cases); Tauc gap 13% low and 23% (31 cases, and 1 with no value). Over amorphous materials of all sorts, they were 1% high and 2% for 50 bond lengths, and 1% high and 13% for 53 coordination numbers. No formation energy or thermal conductivity was compared.", "properties": {"density": {"bar": "met", "least_change_taken_as_resolved": "12%"}, "Young's modulus": {"bar": "missed, with an error in a change of 21% (23% among films), against a bar of 11% and 64% for predicting no change", "least_change_taken_as_resolved": "26%"}, "refractive index": {"bar": "missed, with an error in a change of 4.1% among films, against a bar of 3.5% and 19% for predicting no change", "least_change_taken_as_resolved": "7%"}, "dielectric constant κ": {"bar": "missed, with an error in a change of 37% (45% among films), against a bar of 15% and 90% for predicting no change", "least_change_taken_as_resolved": "57%"}, "Tauc gap": {"bar": "missed, with an error in a change of 23%, against a bar of 9% and 39% for predicting no change", "least_change_taken_as_resolved": "26%"}, "mean bond length": {"bar": "missed, with an error in a change of 2.7% among films, against a bar of 2% and 22% for predicting no change", "least_change_taken_as_resolved": "4%"}, "mean coordination number": {"bar": "missed, with an error in a change of 13% (15% among films), against a bar of 10% and 69% for predicting no change", "least_change_taken_as_resolved": "17%"}}}, "atoms_in_the_cell": {"Ba": 2, "Nb": 2, "O": 67, "Ta": 8, "Ti": 20}, "density_g_per_cm3": 5.165, "youngs_modulus_gpa": 95.84, "mean_coordination": 5.906, "mean_bond_length_angstrom": 2.034, "formation_energy_ev_per_atom": -3.193, "bulk_modulus_gpa": 71.713, "shear_modulus_gpa": 37.518, "failures": [], "structure_from_the_learned_potential": {"cubic_cell_side_angstrom": 10.832, "positions_angstrom": {"Ba": [[3.983, 1.554, 1.592], [7.204, 8.412, 9.683]], "Nb": [[9.226, 0.547, 4.88], [1.879, 0.712, 6.559]], "O": [[7.248, 4.357, 3.7], [0.076, 1.16, 5.161], [8.371, 6.092, 0.65], [2.359, 8.106, 3.599], [4.018, 1.321, 9.81], [5.097, 9.719, 0.092], [0.68, 8.51, 1.376], [5.914, 7.283, 0.769], [2.499, 7.943, 6.169], [10.325, 4.649, 10.081], [1.145, 3.309, 1.827], [4.059, 9.978, 2.739], [0.524, 1.386, 8.039], [3.466, 7.35, 1.073], [1.202, 0.737, 1.614], [7.351, 6.623, 4.817], [8.82, 8.796, 1.006], [7.261, 0.665, 0.481], [8.525, 6.749, 7.936], [7.907, 4.635, 9.145], [10.254, 4.314, 7.602], [1.95, 4.967, 5.885], [9.13, 10.534, 6.497], [9.123, 2.409, 10.393], [6.999, 0.328, 5.117], [5.776, 0.088, 8.334], [6.023, 6.387, 7.373], [3.189, 4.628, 0.357], [9.023, 2.169, 7.871], [7.014, 8.979, 6.994], [5.142, 5.14, 2.306], [4.522, 3.686, 7.83], [5.423, 5.332, 9.917], [6.375, 2.566, 8.984], [3.386, 6.046, 7.923], [3.194, 0.138, 7.683], [9.722, 6.709, 2.798], [10.076, 7.294, 10.003], [9.906, 0.228, 0.694], [2.551, 0.005, 4.915], [0.544, 6.893, 4.904], [9.484, 4.824, 5.231], [8.382, 2.374, 5.093], [0.513, 6.931, 7.764], [4.776, 9.273, 5.676], [5.052, 3.976, 4.819], [1.65, 4.076, 8.962], [5.286, 7.532, 3.303], [2.542, 10.04, 10.511], [9.403, 7.886, 5.834], [7.076, 3.898, 6.601], [9.418, 3.705, 1.726], [0.662, 9.872, 6.907], [5.226, 1.564, 6.292], [8.924, 1.479, 2.597], [2.479, 2.504, 6.672], [0.802, 6.019, 0.946], [9.207, 10.013, 3.536], [2.36, 5.675, 3.111], [4.364, 8.541, 8.484], [6.224, 2.031, 3.242], [6.683, 9.691, 2.336], [0.073, 9.893, 9.473], [6.992, 3.579, 0.92], [4.297, 6.358, 5.276], [0.671, 2.443, 10.466], [8.49, 10.711, 9.04]], "Ta": [[8.325, 10.422, 1.853], [5.727, 5.739, 4.024], [6.291, 2.588, 5.071], [10.513, 2.045, 1.298], [1.379, 4.323, 0.24], [2.69, 4.293, 7.446], [0.819, 10.086, 0.368], [6.186, 4.702, 8.371]], "Ti": [[5.991, 10.446, 6.393], [4.154, 7.421, 7.094], [0.575, 8.048, 6.417], [4.832, 1.739, 8.29], [8.473, 4.403, 0.136], [2.409, 6.351, 4.764], [8.889, 3.603, 6.461], [10.118, 10.816, 8.076], [10.027, 6.078, 8.708], [1.987, 7.124, 2.023], [3.472, 9.398, 4.32], [4.111, 10.126, 9.518], [5.252, 8.67, 1.852], [10.429, 2.938, 8.866], [4.706, 5.9, 0.721], [9.555, 6.476, 4.531], [7.659, 7.424, 6.492], [7.674, 3.087, 2.502], [7.708, 1.348, 9.708], [9.805, 7.22, 1.017]]}}, "structure_relaxed_by_dft": {"cubic_cell_side_angstrom": 10.817, "positions_angstrom": {"Ba": [[3.798, 1.63, 1.64], [7.219, 8.281, 9.657]], "Nb": [[9.202, 0.496, 4.846], [1.904, 0.716, 6.573]], "O": [[7.172, 4.303, 3.722], [0.043, 1.171, 5.188], [8.369, 6.026, 0.759], [2.34, 8.115, 3.588], [4.096, 1.37, 9.823], [5.154, 9.693, 0.087], [0.681, 8.5, 1.309], [5.917, 7.273, 0.805], [2.473, 7.934, 6.188], [10.29, 4.599, 10.085], [1.084, 3.329, 1.82], [4.045, 10.001, 2.715], [0.549, 1.405, 8.04], [3.457, 7.35, 1.066], [1.182, 0.75, 1.648], [7.361, 6.612, 4.747], [8.786, 8.744, 1.006], [7.276, 0.663, 0.47], [8.529, 6.695, 7.811], [7.913, 4.722, 9.163], [10.197, 4.241, 7.601], [1.934, 4.957, 5.871], [9.136, 10.46, 6.488], [9.082, 2.385, 10.379], [7.071, 0.001, 5.038], [5.875, 0.157, 8.391], [6.002, 6.385, 7.332], [3.19, 4.59, 0.384], [8.999, 2.045, 7.89], [6.995, 8.933, 7.067], [5.125, 5.162, 2.317], [4.527, 3.7, 7.8], [5.406, 5.368, 9.882], [6.409, 2.639, 8.936], [3.376, 6.058, 7.902], [3.27, 0.193, 7.685], [9.836, 6.725, 2.798], [9.929, 7.244, 9.958], [9.897, 0.218, 0.7], [2.583, 0.014, 4.929], [0.549, 6.894, 4.925], [9.49, 4.767, 5.171], [8.272, 2.284, 5.119], [0.475, 6.901, 7.752], [4.753, 9.236, 5.693], [4.973, 4.098, 4.881], [1.628, 4.079, 8.95], [5.243, 7.584, 3.304], [2.608, 10.122, 10.544], [9.384, 7.888, 5.77], [7.127, 3.958, 6.586], [9.34, 3.657, 1.761], [0.699, 9.886, 6.917], [5.357, 1.541, 6.265], [8.859, 1.441, 2.633], [2.491, 2.514, 6.642], [0.811, 6.037, 0.878], [9.297, 9.972, 3.487], [2.328, 5.68, 3.097], [4.372, 8.581, 8.477], [6.132, 2.007, 3.302], [6.682, 9.684, 2.37], [0.116, 9.901, 9.448], [6.929, 3.555, 0.928], [4.267, 6.439, 5.25], [0.677, 2.407, 10.462], [8.497, 10.609, 9.059]], "Ta": [[8.324, 10.386, 1.841], [5.691, 5.827, 4.013], [6.224, 2.736, 5.051], [10.463, 2.034, 1.299], [1.372, 4.319, 0.219], [2.685, 4.303, 7.436], [0.845, 10.097, 0.341], [6.192, 4.712, 8.347]], "Ti": [[6.035, 10.394, 6.353], [4.159, 7.452, 7.089], [0.577, 8.059, 6.428], [4.868, 1.766, 8.276], [8.431, 4.37, 0.152], [2.387, 6.349, 4.76], [8.91, 3.558, 6.39], [10.059, 0.023, 8.043], [9.977, 6.015, 8.671], [1.971, 7.133, 2.006], [3.487, 9.385, 4.297], [4.158, 10.159, 9.522], [5.248, 8.723, 1.822], [10.394, 2.878, 8.888], [4.705, 5.91, 0.716], [9.575, 6.459, 4.512], [7.647, 7.431, 6.432], [7.605, 3.042, 2.495], [7.646, 1.268, 9.632], [9.8, 7.196, 1.004]]}}, "run_times": ["melt and quench on the learned potential PET-MAD-S 1.6 (with VASP's single points, to correct its pressure), 6 runs (96 to 101 atoms): 7,878 to 14,423 s each on 4 vCPUs (AMD EPYC).", "r²SCAN+rVV10 relaxation in VASP, 6 runs (96 to 101 atoms): 752 to 3,293 s each on 16 vCPUs (AMD EPYC, Intel Xeon).", "r²SCAN response to a field in VASP, 4 runs (96 to 101 atoms): 1,645 to 3,987 s each on 16 vCPUs (AMD EPYC, Intel Xeon).", "r²SCAN+rVV10 force constants in VASP, 4 runs (96 to 101 atoms): 607 to 1,982 s each on 16 vCPUs (AMD EPYC, Intel Xeon).", "r²SCAN+rVV10 elastic constants in VASP, 6 runs (96 to 101 atoms): 1,092 to 4,183 s each on 16 vCPUs (AMD EPYC, Intel Xeon).", "HSE06 levels in VASP, 4 runs (96 to 101 atoms): 340 to 392 s each on 16 vCPUs (AMD EPYC, Intel Xeon).", "r²SCAN optical spectrum in VASP, 4 runs (96 to 101 atoms): 972 to 1,269 s each on 16 vCPUs (AMD EPYC)."]}